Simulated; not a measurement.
{"step": "SiH2F2* → SiH2F* + F*", "face": "Ir(211)", "about": "Part of a network of reactions for the thermal atomic layer deposition of Ir on itself. The slab was cut from the crystal at rev-vdW-DF2's lattice (a = 3.859 Å), and is 8.5 Å thick, with its lowest 50% of atoms held. It has (111) terraces three atoms wide, between (100) steps. In rev-vdW-DF2's tests of this slab with Cl, CO and an adatom, a finer k-mesh than the energies' moved an energy of adsorption by up to 0.008 eV (0.4%), a wider cell (where the site was the same) by 0.009 eV (0.5%), and more held layers by 0.02 eV (1.2%), where the percentages are of those energies' mean size.", "method": "Plane-wave PAW DFT in our DFT code. rev-vdW-DF2 made the structures and vibrations, from starts that learned potentials proposed, and r²SCAN+rVV10, optB88-vdW and RPBE are single points on those structures. optB88-vdW is close kin to rev-vdW-DF2, so their agreement shows little, and RPBE has no dispersion, so it binds large fragments too weakly. A star marks what is adsorbed. Each fragment is alone in its cell on a clean face, where a film that grows is crowded and rough. Energies are electronic, with no zero-point energy unless they say so. The slab is Ir72, with its lowest 36 atoms held, in a cell of 1.09 nm² by 27.5 Å, with a dipole correction. Its k-mesh is 2×2 shifted for structures and 3×3 shifted for energies, which are extrapolated from a Gaussian smearing of 0.2 eV. Each energy had a search for lower electronic states. rev-vdW-DF2's also tested for a magnet, and the other methods have spin only where it found one. Wavenumbers are with the slab held still, so by the reduced mass the stretch of a bond to one of its atoms is too low, by up to about half where that atom is much the lighter. Reactants and products are each at their lowest found, and apart, from runs that aren't among those timed here. For a metal complex that any cycle doses, a whole silane, H2, O2, O3 and N2O, that is only among the forms in which it lands from the gas. Free molecules and solids were relaxed in rev-vdW-DF2 too, in cells and meshes of their own, and each method has one cutoff for them and the slab. Atoms count as bonded within 1.22 times the sum of their covalent radii plus 0.1 Å, and hollows of different stacking aren't told apart.", "search": "The learned potential PET-MAD began 36 scans and 80 guesses with the bonds half made, and refined the lowest. Another learned potential climbed from 32 copies of the lowest tops. DFT tried 2 of the lowest paths, and a lower one may exist. Moves between sites and conformers are taken to be faster than the step. One calculator jumped between all these structures, which is the likely cause of any warning on its trajectory's energy.", "known_errors": ["Against 15 barriers of small molecules on Ru, Rh, Ir and NiAl, derived from measurements (three are those of functionals that match molecular beams, one of them RPBE), the mean absolute error was 0.41 eV (46% of the mean size) in rev-vdW-DF2, 0.50 (55%) in r²SCAN+rVV10, 0.35 (39%) in optB88-vdW and 0.16 (18%) in RPBE. On average rev-vdW-DF2 put the 7 from the gas 0.56 eV (77%) too low, the 5 splittings on the surface 0.29 eV (31%) too low and the 3 recombinations 0.28 eV (22%) too high. In rev-vdW-DF2, 29 differences between them of over 0.2 eV (0.87 on average) were 58% off, and 86% had the right sign. So rev-vdW-DF2 missed our pass mark (0.2 eV and 25%, with differences under 50% off and 85% right in sign). RPBE met it. Trends between faces are barely tested. No measured case had a halogen, a precursor or a large ligand, or was on Mo or a silicide.", "A random 162 steps were searched again on PET-MAD alone, about three times as hard and from another seed. In rev-vdW-DF2 its top was over 0.1 eV lower (about 14% of a typical barrier) in 24, and that much higher in 11. Only 10 of the lower ones were converged saddles that lead to the products, and those were at most 0.5 eV lower.", "As a test of the program alone, VASP made r²SCAN+rVV10 single points on the same structures for 1099 steps of smaller fragments without spin. Its barriers differed from our DFT code's by a mean 0.004 eV (0.6% of their mean size), and by at most 0.03."], "outcome": "The top is a saddle that was converged on DFT's forces, with a negative curvature along its mode. DFT relaxations from its two sides gave the structures before and after it. Those could stop at 0.05 eV/Å, so either may be a shelf and no true minimum.", "top_above_the_reactants_eV": {"r²SCAN+rVV10": 0.55, "optB88-vdW": 0.7, "RPBE": 0.78}, "top_above_the_free_molecule_eV": {"r²SCAN+rVV10": 0.1, "optB88-vdW": 0.32, "RPBE": 0.95, "signs": "agree"}, "reaction_energy_eV": {"rev-vdW-DF2": -0.09, "r²SCAN+rVV10": -0.29, "optB88-vdW": -0.02, "RPBE": 0.03, "range": "0.32 eV, 298% of their mean size (0.27 eV without RPBE)", "signs": "too near zero to tell"}, "rates": {"about": "By transition-state theory, at kT/h over the highest in free energy of the top and the two sides, with no tunnelling, diffusion or count of equivalent paths. Where two fragments meet, a constant is per site, and is to be multiplied by both coverages. The adsorbate's atoms vibrate harmonically on a rigid slab, with imaginary modes and those under 50 cm⁻¹ raised to that, which understates the entropy of what is loosely bound.", "°C": [200, 300, 400], "forward": {"rev-vdW-DF2_zero_point_change_to_the_top_eV": -0.02, "rev-vdW-DF2_prefactor_over_the_top_at_300_°C_per_s": "4.6e+11", "log10_rate_constant_per_s": {"rev-vdW-DF2": [5.0, 6.1, 7.0], "r²SCAN+rVV10": [6.1, 7.0, 7.7], "optB88-vdW": [4.5, 5.7, 6.6], "RPBE": [3.6, 5.0, 6.0], "range": [2.5, 2.0, 1.7], "range_without_RPBE": [1.6, 1.3, 1.1]}}, "backward": {"rev-vdW-DF2_zero_point_change_to_the_top_eV": 0.02, "rev-vdW-DF2_prefactor_over_the_top_at_300_°C_per_s": "5.2e+12", "log10_rate_constant_per_s": {"rev-vdW-DF2": [4.6, 6.0, 7.0], "r²SCAN+rVV10": [3.6, 5.2, 6.3], "optB88-vdW": [4.8, 6.2, 7.2], "RPBE": [4.6, 6.0, 7.0], "range": [1.2, 1.0, 0.9], "range_without_RPBE": [1.2, 1.0, 0.9]}}, "from_the_gas": {"about": "Of an ideal gas that is trapped at every collision, and then either leaves or takes this step, on 15 sites a nm².", "collisions_per_site_and_s_at_10_Pa": [9800.0, 8900.0, 8200.0], "log10_chance_per_collision": {"rev-vdW-DF2": [-7.2, -6.4, -5.9], "r²SCAN+rVV10": [-4.7, -4.4, -4.1], "optB88-vdW": [-7.0, -6.3, -5.7], "RPBE": [-13.8, -11.8, -10.4], "range": [9.1, 7.4, 6.3], "range_without_RPBE": [2.5, 2.0, 1.8]}}}, "in_rev-vdW-DF2": {"apart": {"SiH2F2*": "no bond to the slab", "F*": "F to 2 Ir", "SiH2F*": "Si to 1 Ir"}, "along_the_path": {"before": {"eV_against_the_top_on_the_structures_mesh": -0.63, "parting_Si2–F5_Å": 1.61, "bonded": "no bond to the slab"}, "top": {"eV_against_the_top_on_the_structures_mesh": 0.0, "parting_Si2–F5_Å": 1.72, "bonded": "Si to 1 Ir; F to 1 Ir"}, "after": {"parting_Si2–F5_Å": 3.37, "bonded": "Si to 1 Ir; F to 1 Ir"}}, "at_the_top": {"bonds_to_the_slab_Å": {"Si2–Ir(s)": [2.67], "F5–Ir(s)": [2.26]}, "own_bonds_Å": {"F1–Si2": 1.7, "Si2–H3": 1.49, "Si2–H4": 1.48, "Si2–F5": 1.72}, "bader_charge_e": -0.14, "bader_charges_e": {"F1": -0.82, "Si2": 2.76, "H3": -0.63, "H4": -0.63, "F5": -0.82}, "work_function_eV": {"clean": 5.53, "with_it": 5.48}, "d_band_centre_of_the_bonded_atoms_when_clean_eV": -1.9, "largest_move_of_a_slab_atom_Å": 0.08, "wavenumbers_cm-1": "171i 33 40 73 130 146 294 494 569 672 781 870 991 2170 2187", "structure_Å": "F1 0.00 0.00 2.34; Si2 1.65 -0.37 2.50; H3 1.51 -0.80 3.91; H4 2.39 0.89 2.28; F5 2.81 -1.60 2.19; Ir(s) 0.60 -0.53 0.05; Ir(s) 2.71 -2.21 0.02"}}, "notes": ["SiH2F2* is taken as it lands from the gas, with no full bond from its Si to the slab. A form with one may be much lower, and may be the one in which it lands on another face.", "In RPBE the reactant lies above the free molecule at this structure, so that method's rates here mean little."], "doubts": ["Some of these results are doubtful; see the notes after them."], "notes_on_the_results": {"doubts": ["SiH2F* has a pose 0.61 eV lower in rev-vdW-DF2 that counts as broken, though its Si–H distance is only 2.14 Å, so its energy depends on where a bond is taken to end.", "On PET-MAD the molecule broke as it landed in 79 of 112 tries, so it probably also has a faster way to split than this one."]}, "run_times": ["a search for a fragment's poses with the learned potential PET-MAD (77 atoms): 748 s on 16 vCPUs (Intel Xeon).", "a search for a step's saddles with the learned potential PET-MAD (77 atoms): 3,574 s on 16 vCPUs (AMD EPYC).", "rev-vdW-DF2 search for a saddle and its ends in our DFT code, with the learned potential PET-MAD choosing the steps (77 atoms): 2,528 s on 16 vCPUs (Intel Xeon).", "rev-vdW-DF2 relaxation of a slab in our DFT code (72 atoms): 37 s on 16 vCPUs (AMD EPYC).", "rev-vdW-DF2 single point on a slab in our DFT code, with a search for lower electronic states, 3 runs (72 to 77 atoms): 43 to 546 s each on 16 vCPUs (AMD EPYC, Intel Xeon).", "r²SCAN+rVV10 single point on a slab in our DFT code, with a search for lower electronic states, 2 runs (72 to 77 atoms): 284 to 302 s each on 16 vCPUs (AMD EPYC, Intel Xeon).", "optB88-vdW single point on a slab in our DFT code, with a search for lower electronic states, 2 runs (72 to 77 atoms): 76 to 80 s each on 16 vCPUs (AMD EPYC).", "RPBE single point on a slab in our DFT code, with a search for lower electronic states, 2 runs (72 to 77 atoms): 53 to 62 s each on 16 vCPUs (AMD EPYC, Intel Xeon).", "searches for saddles and their ends with a learned potential, and not DFT (77 atoms): 25 s on one shared H100.", "rev-vdW-DF2 force constants of an adsorbate by finite differences in our DFT code (77 atoms): 521 s on 16 vCPUs (AMD EPYC)."]}